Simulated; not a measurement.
{"formula": "Lu2Ni3B6", "space_group": "Cmmm", "property": "magnetocrystalline anisotropy and orbital moments", "method": {"name": "r²SCAN with spin–orbit coupling, in the projected form, by second variation, summed by tetrahedra", "program": "dft", "known_error": "On 20 ferromagnetic metals in our tests, given their measured structures and orders, it had the measured easy direction for 16 and the anisotropy constant within a factor of two for 10, but another order can reverse its sign. r²SCAN has no unique form for spins that can tilt. On 60 random magnets with small cells, in the DFT code but with smearing, older PAW data and coarser k-meshes, the spin–orbit part in its multicollinear form, which we trust less, differed from the projected form's by a median of 21%, and had the other sign for 6. In the projected form, second variation came within 10% of self-consistent runs for 56 of the 58 of those that had both."}, "notes": ["The anisotropy is for 0 K, and includes the dipolar energy. We haven't tested the orbital moments against measurements.", "An element's sites are numbered as they come in the structure."], "caution": "The crystal's structure or ground state is in some doubt; see the notes after the results.", "values": {"anisotropy_constant_MJ_per_m3": 0.073, "anisotropy_energy_meV_per_magnetic_atom": 0.051, "easy_axis": "b", "hard_axis": "c", "direction_is_clear_of_the_k_point_error": true, "orbital_moments_μB": {"spins along b": {"Ni1": 0.012, "Ni2": 0.008}, "spins along a": {"Ni1": 0.015, "Ni2": 0.004}}}, "structure": {"cell": {"a": 7.598, "b": 8.557, "c": 3.401}, "sites": [["Lu", "4i", 0, 0.2239, 0], ["Ni", "2c", 0.5, 0, 0.5], ["Ni", "4g", 0.2737, 0, 0], ["B", "4h", 0.1125, 0, 0.5], ["B", "8q", 0.2331, 0.3497, 0.5]], "relaxed_in": "r²SCAN", "starting_structure": "a measured one from the Crystallography Open Database"}, "ground_state": {"method": "r²SCAN", "program": "dft", "energy_above_hull_meV_per_atom": 0, "magnetic_order": "ferromagnetic", "kind_of_order_is_decided_in_this_method": false}, "notes_on_the_results": {"notes": ["Spin–orbit coupling is added to the collinear state by second variation. In r²SCAN the spin moments within atomic spheres are Ni1 0.24, Ni2 0.09 μB.", "The easiest direction is b. Spins along a cost 0.051 meV per magnetic atom more, and along c, the hardest, 0.063. The barrier between the first two is K = 0.073 MJ/m³, to within about 0.004 from the k-points and how they are summed.", "In meV per magnetic atom, the energy along a less that along b is made of +0.049 from spin–orbit coupling in second variation with smearing, +0.002 from removing the smearing and +0.000 from the dipolar fields between the atoms (without a sample's shape). Half the change in each element's spin–orbit energy is Lu +0.028, Ni +0.018, B +0.000. That splits what two elements cause together equally between them, and would add up to the first part if second order were exact.", "Orbital moments are means over a site's atoms, projected on orthogonalised (Löwdin) atomic orbitals, in second variation, and positive where parallel to the atom's spin.", "The dipolar part is summed over the spin density of the run without spin–orbit coupling. It leaves out each atom's field on itself, taking an atom to be all the points that lie nearest to it.", "In its projected form, r²SCAN sees the spin density only along the direction that is being tested, so a tilt of the spins away from that direction has no exchange field.", "The finest k-mesh has 3,456 points. The directions' energies are summed on it by tetrahedra, which have no smearing but converge more slowly with the k-mesh. The density, the spin and orbital moments and the elements' shares have a Gaussian smearing of 0.1 eV. The PAW data and the cutoff, of 528 eV, are the defaults of the DFT code.", "The remaining notes are on the crystal's structure and ground state.", "The magnetic order is undecided, since the lowest states are too close to rank with confidence. DFT often gives a metal weak moments that the real one lacks, so this one's may not be real."]}, "run_times": {"this_property": ["r²SCAN single point (11 atoms, 432 k-points, spin-polarised): 31 s on 4 vCPUs (Intel Xeon).", "NumPy and SciPy, dipolar sum over the spin density: 5 s on 4 vCPUs (Intel Xeon).", "r²SCAN single point with force-theorem magnetic anisotropy, continued from the converged state (11 atoms, 432 k-points, 3,456-point k-mesh for the non-self-consistent bands, spin-polarised): 4.7 min on 4 vCPUs (Intel Xeon).", "Together these used 21 vCPU-minutes."]}}